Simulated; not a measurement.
{"formula": "LaTaO4", "space_group": "Cmc2_1", "property": "point defect", "of": {"defect": "La on Ta's site"}, "method": {"name": "r²SCAN supercell at one k-point, searched from several starting structures in PBEsol, corrected for its size, and set against HSE06's band edges", "program": "VASP 6.6.1, with our DFT code for the band edges and the permittivity, and pydefect 0.10.1 for the correction", "known_error": "This sort of defect wasn't checked systematically, but donors' levels deeper than 0.1 eV were 0.4 eV from measured ones on average, and anion vacancies' 0.6 eV; formation energies were 0.5 eV off for Schottky and Frenkel pairs, nearly all in halides, and a like calculation of neutral oxygen vacancies was 0.8 eV off."}, "notes": ["Charges from 0 to −2 were calculated, in a supercell of 60 atoms whose images lie 9.5 Å apart. There, at one mean-value k-point, away from Γ, VASP relaxed 18 defect structures with PBEsol, and then, with r²SCAN, the best at each charge that the defect held. A relaxation stops, often at its first step in the second functional, once it is predicted to gain under 4 meV more in the first or 8 meV in the second, and that gain is counted. One that runs out of steps may have up to 50 meV left. The size correction (after Kumagai and Oba) uses a static permittivity of 27 to 67 by axis.", "The band edges are HSE06's, by our DFT code, 4.9 eV apart. Aligned by the mean electrostatic potential, HSE06's valence-band top lies 0.69 eV below r²SCAN's, and its conduction-band bottom 0.35 eV above r²SCAN's, whose gap is 3.87 eV with the supercell's settings. These values leave out spin–orbit coupling, which narrows the ground state's gap by 0.05 eV. Unless it is said below, a deep level stays put while those edges move, so its depth changes by that edge's shift.", "This La has no valence electron left to give once the defect's charge is −2, so at 0 the further holes are on the host's atoms, some of which may have formed a new bond. Only the nearest neighbours are listed, so longer bonds may be left out.", "The remaining notes are on the crystal's structure and ground state.", "In a wide-gap oxide of Ti, V, Nb, Ta, Mo or W, the gap in r²SCAN is typically 0 to 15% below the measured edge of absorption, by our tests."], "caution": "Some of these results are doubtful; see the notes after them.", "values": {"stable_charges": null, "transition_levels": null, "formation_energy_with_fermi_level_at_valence_band_top_eV": null, "formation_energy_with_fermi_level_in_mid_gap_eV": null}, "structure": {"cell": {"a": 3.952, "b": 14.707, "c": 5.649}, "sites": [["La", "4a", 0, 0.1712, 0], ["Ta", "4a", 0, 0.4148, 0.0473], ["O", "4a", 0, 0.0865, 0.5801], ["O", "4a", 0, 0.301, 0.2536], ["O", "4a", 0, 0.3367, 0.7804], ["O", "4a", 0, 0.4692, 0.3901]], "relaxed_in": "r²SCAN", "starting_structure": "a measured one from the Crystallography Open Database"}, "ground_state": {"method": "r²SCAN", "program": "our DFT code", "energy_above_hull_meV_per_atom": 0, "magnetic_order": "none"}, "notes_on_the_results": {"notes": ["The perfect crystal gains by a distortion that a defect or a carrier set off in another calculation, so it is probably unstable at 0 K, and these numbers are for the undistorted form.", "The defect's levels aren't settled, since at a charge of 0 the whole cell rearranged. Started from the same rearrangement, the perfect supercell gains nothing that matters in PBEsol, so the rearrangement is the defect's own, and reaches too far for this cell.", "The study goes on without counting those runs of the defect, so none of the numbers below is settled. As the Fermi level rises through the gap, the defect's charge goes from 0 to −2. (0/−2) lies 1.57 eV above the valence-band top and 3.34 eV below the conduction-band bottom. It takes more than one electron at once, but there the charge −1 lies 0.01 eV higher, so near that a negative U isn't shown.", "At a charge of −2, it has 6 O at 2.23 to 2.47 Å, where Ta had 6 O at 1.90 to 2.10 Å, and lies 0.3 Å off the site. At a charge of 0, it has 6 O at 2.23 to 2.48 Å, where Ta had 6 O at 1.90 to 2.10 Å, and lies 0.3 Å off the site, and one O atom has moved 0.8 Å away from the defect's site.", "Formation energy, not settled: 2.24 eV with the Fermi level in mid-gap (4.01 eV at the valence-band top and −2.68 eV at the conduction-band bottom), under the conditions of growth that favour the defect most, with chemical potentials, counted from the elements at 0 K, of −7.86 eV for La and −8.84 eV for Ta, in equilibrium with O₂ gas at 1000 K and 1 bar and solid La₃TaO₇ from the Materials Project. Under the conditions that favour it least, it costs 4.49 eV more. Where the energy is below zero, the defect would form until it had moved the Fermi level.", "At a charge of 0 the defect can capture an electron from the conduction-band bottom, which frees 3.33 eV. Its luminescence isn't settled, since the run at a charge of −1 with the atoms held didn't finish. This capture is at the level (0/−1), 1.58 eV above the valence-band top and 3.33 eV below the conduction-band bottom. That isn't among the levels above, since the state at a charge of −1 misses being stable by 0.01 eV where it comes nearest. In that state, with one unpaired electron and 82% of the atoms' spin on two O, it has 6 O at 2.25 to 2.48 Å, where Ta had 6 O at 1.90 to 2.10 Å.", "At a charge of 0 at least one starting structure didn't settle, or rearranged the whole cell, and is left out. Where La has a partly filled d or f shell, its levels are less sure, since r²SCAN misplaces such a shell. No run was made at a positive charge, since the search stops where PBEsol shows no level of the defect's own for more holes, so such a state isn't ruled out.", "These further numbers aren't settled. Another state at a charge of 0 isn't counted, since the whole cell rearranged. If it is counted, then by r²SCAN's own states, at 0, −1 and −2, (0/−2) lies 1.72 eV above the valence-band top.", "Another form of this crystal is 5 meV per atom lower, so this one may be unstable to a distortion that this supercell can't hold."]}, "run_times": {"this_property": ["Our DFT code, HSE06 single point with band energies (12 atoms, 36 k-points, bands at 6 k-points): 65 s on 16 vCPUs (AMD EPYC).", "Our DFT code, r²SCAN single point with band energies (12 atoms, 135 k-points, bands at 4 k-points): 10 s on 4 vCPUs (AMD EPYC).", "Our DFT code, r²SCAN DFPT Γ-point phonons, permittivity and Born charges with their ground state (12 atoms, 48 k-points, further k-points of its own for the field's response): 23 s on 16 vCPUs (AMD EPYC).", "pydefect, finite-size charge corrections, 17 runs: 3 to 6 s each on 4 vCPUs, summing to 66 s.", "Its runs, timed or not, include those on the perfect crystal, and any on an element, but not those behind its hull of competing phases."]}}